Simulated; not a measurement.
{"material": "amorphous Cu₆₃N₁₆Ti₁₄Ni₇", "family": "amorphous metals", "design": {"base": "Cu", "second": "Ti", "second_percent": 14, "third": "N", "third_percent": 16, "fourth": "Ni", "fourth_percent": 7}, "nominal_atomic_percent": {"Cu": 63.0, "N": 16.0, "Ni": 7.0, "Ti": 14.0}, "method": "One cell of this glass, which learned potentials quenched from the melt and DFT then relaxed. One cell's values scatter about the glass's. Where there is nitrogen, springs keep its atoms from pairing while a cell is hot, so a real melt might lose that nitrogen as gas. So fast a quench leaves more disorder than a real glass has, and the composition may really crystallise or unmix. VASP then calculated the cells in r²SCAN at one k-point, without spin. A cell counts as relaxed if no force is over 0.15 eV/Å. A learned potential proposes how the ions follow a strain, and directions in which it slides are pinned. That can leave one cell's modulus a fifth too high. The moduli are Voigt's averages, an upper bound. Neighbours are counted within the mean of their solid-angle shells (but within 0.4 Å of the sum of their covalent radii for a pair with N), and their means are over the atoms. The mean bond length is over all those pairs. The check against measurements used each kind of bond's median instead, and not this mean. The formation energy is from the elements' crystals and molecules, whose runs had their own cutoff and k-meshes, with no correction.", "check_against_measurements": {"summary": "Against measurements on amorphous metals, this method's mean error, and its root-mean-square error in a change, were: density 3% high and 9% (31 cases); Young's modulus 9% low and 17% (58 cases, and 2 with no value). Over amorphous materials of all sorts, they were 1% high and 2% for 50 bond lengths, and 1% high and 13% for 53 coordination numbers. No formation energy or thermal conductivity was compared. Magnetisations were compared almost only for alloys rich in Fe, Co and Ni. The spins start parallel, so a dilute alloy can keep a moment here and really be no ferromagnet, as Co₄₅Y₅₅ did, with 0.12 T.", "properties": {"density": {"bar": "missed, with an error in a change of 9%, against a bar of 5.5% and 80% for predicting no change", "least_change_taken_as_resolved": "10%"}, "Young's modulus": {"bar": "missed, with an error in a change of 17% (20% among films), against a bar of 11% and 81% for predicting no change", "least_change_taken_as_resolved": "22%"}}}, "caution": "Some of these results are doubtful; see the notes after them.", "atoms_in_the_cell": {"Cu": 64, "N": 16, "Ni": 7, "Ti": 14}, "density_g_per_cm3": 7.528, "youngs_modulus_gpa": null, "mean_coordination": 10.495, "mean_bond_length_angstrom": 2.536, "formation_energy_ev_per_atom": -0.252, "bulk_modulus_gpa": null, "shear_modulus_gpa": null, "failures": [], "structure_from_the_learned_potential": {"cubic_cell_side_angstrom": 10.618, "positions_angstrom": {"Cu": [[6.747, 3.252, 5.297], [2.294, 1.332, 8.646], [8.965, 0.095, 3.624], [1.239, 7.712, 5.803], [4.56, 5.154, 7.17], [2.651, 7.605, 9.813], [4.907, 1.509, 4.971], [8.824, 2.639, 3.905], [5.844, 10.325, 2.483], [9.073, 3.585, 6.343], [0.558, 2.666, 7.426], [2.082, 2.092, 2.047], [0.263, 7.591, 8.081], [0.339, 5.158, 7.148], [3.444, 0.16, 3.162], [6.494, 0.09, 10.536], [3.538, 5.365, 9.957], [9.374, 3.434, 8.825], [2.695, 9.134, 1.184], [9.865, 1.285, 5.799], [1.64, 0.666, 0.259], [5.825, 1.978, 7.203], [4.886, 3.543, 8.976], [8.043, 1.162, 1.418], [0.388, 1.669, 3.752], [3.543, 2.658, 6.756], [7.135, 2.356, 9.58], [5.268, 9.774, 5.184], [0.45, 9.962, 5.019], [6.338, 10.207, 7.704], [6.127, 4.237, 3.005], [6.663, 1.891, 3.203], [3.995, 0.154, 7.132], [10.348, 2.096, 1.426], [5.757, 2.538, 0.856], [2.614, 2.091, 4.533], [1.777, 0.9, 6.336], [3.518, 6.113, 3.77], [4.164, 4.504, 1.553], [4.368, 3.931, 4.769], [0.988, 5.931, 4.135], [2.424, 6.46, 7.744], [4.172, 0.545, 0.894], [3.103, 6.716, 1.465], [7.295, 0.799, 5.342], [4.797, 1.194, 9.235], [4.338, 8.504, 3.266], [2.318, 4.1, 3.327], [4.744, 8.257, 8.186], [2.445, 4.013, 8.303], [8.199, 1.583, 7.558], [0.501, 3.634, 5.106], [0.908, 2.914, 9.97], [8.064, 3.504, 1.643], [4.327, 2.431, 2.768], [2.854, 9.692, 5.175], [1.033, 9.384, 9.652], [2.451, 4.958, 5.825], [7.071, 3.987, 7.819], [10.433, 4.196, 2.752], [1.737, 4.527, 1.011], [1.029, 10.415, 2.559], [3.302, 2.748, 10.613], [0.933, 5.554, 9.544]], "N": [[9.192, 7.736, 0.253], [7.58, 4.915, 6.005], [8.672, 10.552, 0.06], [8.692, 7.366, 5.273], [7.014, 6.261, 3.437], [6.202, 6.93, 0.716], [9.85, 6.208, 2.889], [8.377, 8.766, 2.814], [5.499, 6.926, 6.641], [6.36, 9.006, 9.369], [8.238, 5.197, 0.612], [9.038, 10.416, 8.047], [0.528, 8.536, 2.149], [8.854, 7.645, 8.005], [7.126, 9.489, 5.827], [7.229, 5.691, 8.797]], "Ni": [[3.394, 9.885, 9.535], [5.446, 6.558, 2.386], [0.27, 10.158, 7.535], [1.937, 8.145, 3.387], [2.4, 8.962, 7.554], [5.845, 5.912, 4.937], [9.925, 4.393, 0.351]], "Ti": [[9.836, 0.863, 9.478], [10.0, 7.986, 3.785], [3.882, 7.471, 5.824], [6.471, 5.188, 10.464], [7.158, 8.221, 4.252], [7.384, 6.538, 7.037], [8.295, 9.044, 9.366], [9.514, 9.339, 1.324], [5.162, 8.462, 0.207], [0.295, 6.808, 1.306], [8.875, 9.042, 6.502], [7.933, 6.813, 1.71], [8.975, 6.248, 9.531], [8.527, 5.586, 4.425]]}}, "structure_relaxed_by_dft": {"cubic_cell_side_angstrom": 10.582, "positions_angstrom": {"Cu": [[6.724, 3.301, 5.285], [2.412, 1.431, 8.641], [8.909, 0.029, 3.67], [1.241, 7.6, 5.774], [4.553, 5.126, 7.104], [2.692, 7.595, 9.762], [4.897, 1.544, 4.961], [8.747, 2.579, 3.873], [5.902, 10.221, 2.41], [9.114, 3.52, 6.273], [0.616, 2.627, 7.423], [2.065, 2.054, 2.029], [0.266, 7.528, 8.042], [0.339, 5.119, 7.128], [3.51, 0.133, 3.108], [6.548, 0.146, 10.529], [3.497, 5.317, 9.951], [9.422, 3.496, 8.744], [2.706, 9.106, 1.174], [9.85, 1.214, 5.839], [1.65, 0.634, 0.233], [5.797, 1.991, 7.179], [4.902, 3.527, 8.939], [8.061, 1.131, 1.513], [0.331, 1.618, 3.75], [3.511, 2.662, 6.683], [7.233, 2.415, 9.623], [5.253, 9.797, 5.134], [0.438, 9.873, 5.016], [6.369, 10.171, 7.621], [6.094, 4.264, 3.003], [6.588, 1.88, 3.186], [3.991, 0.123, 7.113], [10.318, 2.051, 1.419], [5.732, 2.582, 0.849], [2.584, 1.973, 4.486], [1.781, 0.85, 6.365], [3.425, 6.128, 3.741], [4.125, 4.523, 1.585], [4.342, 3.946, 4.749], [0.924, 5.869, 4.071], [2.434, 6.411, 7.761], [4.169, 0.567, 0.868], [3.024, 6.693, 1.423], [7.285, 0.848, 5.331], [4.851, 1.171, 9.203], [4.317, 8.468, 3.266], [2.299, 4.047, 3.336], [4.788, 8.243, 8.177], [2.465, 3.996, 8.273], [8.153, 1.604, 7.559], [0.611, 3.556, 5.117], [0.916, 2.897, 9.965], [7.997, 3.493, 1.645], [4.29, 2.441, 2.759], [2.828, 9.682, 5.102], [0.991, 9.276, 9.683], [2.431, 5.038, 5.793], [7.085, 4.0, 7.815], [10.337, 4.119, 2.778], [1.678, 4.506, 1.056], [1.062, 10.37, 2.543], [3.322, 2.769, 0.016], [0.906, 5.491, 9.519]], "N": [[9.182, 7.719, 0.25], [7.693, 4.828, 6.058], [8.662, 10.556, 0.06], [8.612, 7.332, 5.25], [6.911, 6.192, 3.407], [6.186, 7.007, 0.679], [9.778, 6.147, 2.876], [8.292, 8.719, 2.814], [5.524, 6.941, 6.593], [6.368, 9.051, 9.329], [8.144, 5.17, 0.619], [9.071, 10.418, 7.939], [0.517, 8.516, 2.172], [8.836, 7.603, 7.982], [7.099, 9.507, 5.775], [7.118, 5.724, 8.76]], "Ni": [[3.345, 9.881, 9.484], [5.365, 6.561, 2.303], [0.326, 10.028, 7.541], [1.906, 8.083, 3.386], [2.413, 8.86, 7.527], [5.685, 6.022, 4.865], [9.863, 4.36, 0.355]], "Ti": [[9.829, 0.847, 9.416], [9.909, 7.96, 3.79], [3.863, 7.506, 5.878], [6.384, 5.239, 10.428], [7.063, 8.162, 4.254], [7.393, 6.508, 6.964], [8.297, 9.017, 9.316], [9.47, 9.338, 1.334], [5.159, 8.532, 0.214], [0.254, 6.804, 1.317], [8.838, 8.992, 6.461], [7.879, 6.826, 1.719], [8.895, 6.214, 9.502], [8.452, 5.55, 4.378]]}}, "notes_on_the_results": {"known_limit": "A later test found that the cells of amorphous Cu₆₃N₁₆Ti₁₄Ni₇ have partly unmixed. On average, Cu is 90% of the atoms in a cell's richer half and 38% in the other, where a random mix would give about 71% and 55%. The means over the cells may therefore depend on their size, and needn't be a uniform film's.", "why_null": "Values of youngs_modulus_gpa, bulk_modulus_gpa and shear_modulus_gpa that aren't known to be sound are left out."}, "run_times": ["melt and quench on the learned potential PET-MAD-S 1.6, 6 runs (99 to 101 atoms): 5,612 to 10,035 s each on 4 vCPUs (AMD EPYC, Intel Xeon).", "r²SCAN relaxation in VASP, 6 runs (99 to 101 atoms): 578 to 4,506 s each on 16 vCPUs (AMD EPYC, Intel Xeon).", "r²SCAN elastic constants in VASP, 6 runs (99 to 101 atoms): 1,457 to 2,183 s each on 16 vCPUs (AMD EPYC, Intel Xeon)."]}